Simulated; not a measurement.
{"formula": "Sc6PdGa2", "space_group": "Immm", "property": "electric field gradients and quadrupole couplings", "method": {"name": "r²SCAN", "program": "our DFT code", "known_error": "In our tests on 74 crystals, none a known magnet or with a U, 83 quadrupole couplings lay typically 10% from the measured ones, but small ones can be far off, and in four salts with nearly degenerate d orbitals Fe's Mössbauer splittings were mostly 1.6 to 3 times too large."}, "notes": ["The gradients are for atoms at rest. Vzz is the tensor's principal value of largest size. A coupling is the size of eQVzz/h, for the isotope's tabulated quadrupole moment Q (Stone, IAEA, INDC(NDS)-0833, 2021). A site's number counts its element's sites in the structure's order.", "The gradients are those of the magnetic state, whose order, uneven filling of the orbitals or slight distortion can give a site a gradient or an asymmetry that the structure's symmetry forbids. Where it makes a site's atoms differ, the largest is given. An NQR line leaves out the hyperfine field of that order, which would split it."], "caution": "Some of these results are doubtful; see the notes after them.", "values": {"sites": {"Sc1": {"Vzz_1e21_V_per_m2": -1.84, "asymmetry": 0.28, "isotope": "45Sc", "quadrupole_coupling_size_MHz": 9.78, "highest_NQR_line_MHz": 2.08}, "Sc2": {"Vzz_1e21_V_per_m2": 2.93, "asymmetry": 0.68, "isotope": "45Sc", "quadrupole_coupling_size_MHz": 15.6, "highest_NQR_line_MHz": 3.18}, "Sc3": {"Vzz_1e21_V_per_m2": -2.76, "asymmetry": 0.25, "isotope": "45Sc", "quadrupole_coupling_size_MHz": 14.7, "highest_NQR_line_MHz": 3.12}, "Pd1": {"Vzz_1e21_V_per_m2": 1.12, "asymmetry": 0.66, "isotope": "105Pd", "quadrupole_coupling_size_MHz": 17.9, "highest_NQR_line_MHz": 5.02}, "Pd2": {"Vzz_1e21_V_per_m2": 11.5, "asymmetry": 0.39, "isotope": "105Pd", "quadrupole_coupling_size_MHz": 184, "highest_NQR_line_MHz": 53.7}, "Ga1": {"Vzz_1e21_V_per_m2": 10.2, "asymmetry": 0.21, "Vzz_axis": "along a (along its bonds to Ga and Pd)", "isotope": "69Ga", "quadrupole_coupling_size_MHz": 42.0, "highest_NQR_line_MHz": 21.1}, "Ga2": {"Vzz_1e21_V_per_m2": -2.94, "asymmetry": 0.54, "Vzz_axis": "along b", "isotope": "69Ga", "quadrupole_coupling_size_MHz": 12.2, "highest_NQR_line_MHz": 6.38}}}, "structure": {"cell": {"a": 8.794, "b": 9.023, "c": 9.504}, "sites": [["Sc", "8l", 0, 0.2919, 0.3268], ["Sc", "8m", 0.1921, 0, 0.257], ["Sc", "8n", 0.1792, 0.2691, 0], ["Pd", "2a", 0, 0, 0], ["Pd", "2c", 0.5, 0.5, 0], ["Ga", "4e", 0.3443, 0, 0], ["Ga", "4j", 0.5, 0, 0.3728]], "relaxed_in": "r²SCAN", "starting_structure": "a calculated one from the Alexandria database"}, "ground_state": {"method": "r²SCAN", "program": "our DFT code", "energy_above_hull_meV_per_atom": 54, "magnetic_order": "ferromagnetic"}, "notes_on_the_results": {"notes": ["By Löwdin's projections, Ga1's p orbital along the axis of Vzz holds 0.82 electrons, and the two across it 1.06 each on average; Ga2's p orbital along the axis of Vzz holds 1.09 electrons, and the two across it 0.95 each on average. These counts move charge from anions to cations, so they compare only between sites with like neighbours, and to about 0.03 electron. In our tests such counts followed large changes of a gradient, but not always those of about 10%.", "The gradient at Pd1 and Pd2 is what is left of large parts that cancel. In our repeats of gradients over 0.3 × 10²¹ V/m² that passed our other checks, our DFT code's and VASP's sizes differed by over a quarter at 3 of 36 sites of Pd and 12 of 55 of Pt.", "At Sc1, Sc2, Sc3, Pd1 and Pd2, a coarser mesh of k-points may change the gradient by up to a quarter, or by 0.04 × 10²¹ V/m² where it is small.", "The remaining notes are on the crystal's structure and ground state.", "DFT often gives a metal weak moments that the real one lacks, so this one's may not be real."]}, "run_times": {"this_property": ["Our DFT code, r²SCAN single point with electric field gradients, 2 runs (18 atoms, spin-polarised): 48 s (256 k-points) and 80 s (500 k-points) on 16 vCPUs (Intel Xeon).", "Our DFT code, r²SCAN single point (18 atoms, 256 k-points, spin-polarised): 51 s on 16 vCPUs (AMD EPYC).", "Together these used 48 vCPU-minutes."]}}